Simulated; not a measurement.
{"formula": "Rh2PdGa2", "space_group": "P4/mbm", "property": "orbital make-up of the electronic states", "method": {"name": "r²SCAN, with Löwdin's projections of the states", "program": "our DFT code", "known_error": "In our tests on 61 crystals, our DFT code and VASP agreed within 0.05 eV on a centre and 1 point on a share nine times in ten, but another choice of orbitals often changes a share by 10 to 60% of itself, and typically moves a centre by 0.1 eV, or by 0.3 for an early metal's d and 0.7 for a metal's p."}, "notes": ["Our DFT code projects the states on free atoms' orbitals, made orthogonal by Löwdin's method, and our own script averages over energy, so counts and shares are approximate.", "A shell's centre is the mean energy of the middle 80% of its filled states, over all its element's atoms, and its marks are the means around their 10% and 90% points. Its count includes its share of the bonds, so a formally empty shell has one too.", "Energies are from the Fermi level, and states are counted down to −12 eV, or −17 for Ga 4s and Ga 4p. A shell may have gaps between its marks, so its centre is a mean and needn't be a level. Weight in a distant band can pull a mark far out, and the centre too.", "Densities of states are of both spins, and are converged to about 5%, except beside narrow peaks and in dips. Those at the Fermi level are averaged over about 0.1 eV, so beside a steep edge they take in its tail.", "The rest of the states lies in shells that aren't named, such as most elements' outer s, or in no orbital, as between the atoms. Most metals' empty p shells aren't projected on, so their neighbours' counts and shares take in part of that weight."], "values": {"filled_shells": {"Rh 4d": {"electrons_per_atom": 8.4, "centre_eV": -2.42, "lower_mark_eV": -4.8, "upper_mark_eV": -0.8}, "Pd 4d": {"electrons_per_atom": 9.3, "centre_eV": -2.45, "lower_mark_eV": -4.1, "upper_mark_eV": -0.8}, "Ga 4s": {"electrons_per_atom": 1.0, "centre_eV": -7.35, "lower_mark_eV": -9.4, "upper_mark_eV": -3.4}, "Ga 4p": {"electrons_per_atom": 2.0, "centre_eV": -4.0, "lower_mark_eV": -7.5, "upper_mark_eV": -1.2}}, "states_at_the_fermi_level_per_eV_per_atom": 0.39, "mean_states_per_eV_per_atom_in_ranges_from_the_fermi_level": {"−1.5 to 0 eV": 1.11, "−0.3 to 0 eV": 0.48, "0 to 0.3 eV": 0.38, "0 to 1.5 eV": 0.36}, "shares_at_the_fermi_level_percent": {"Rh 4d": 50, "Ga 4p": 22, "Pd 4d": 18, "Ga 4s": 3, "the rest": 7}, "states_at_the_fermi_level_per_eV_per_atom_of_its_element": {"Rh 4d": 0.49, "Pd 4d": 0.34, "Ga 4s": 0.03, "Ga 4p": 0.21}}, "structure": {"cell": {"a": 7.01, "c": 2.917}, "sites": [["Rh", "4g", 0.1494, 0.6494, 0], ["Pd", "2b", 0, 0, 0.5], ["Ga", "4h", 0.3517, 0.8517, 0.5]], "relaxed_in": "r²SCAN", "starting_structure": "a calculated one from the Alexandria database"}, "ground_state": {"method": "r²SCAN", "program": "our DFT code", "energy_above_hull_meV_per_atom": 78, "magnetic_order": "none"}, "notes_on_the_results": {"notes": ["Within 1.5 eV of the Fermi level the density of states, per eV and atom and averaged over about 0.1 eV, is highest (1.62) at −1.10 eV. Within 1.5 eV of the Fermi level it is lowest (0.30) at +1.10 eV."]}, "run_times": {"this_property": ["Our DFT code, r²SCAN single point with density of states (10 atoms, 300 k-points, 2,200-point k-mesh for the density of states): 35 s on 16 vCPUs (Intel Xeon)."]}}